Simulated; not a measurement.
{"formula": "SrZnAsF", "space_group": "P4/nmm", "property": "electric field gradients and quadrupole couplings", "method": {"name": "r²SCAN", "program": "dft", "known_error": "In our tests on 74 crystals, 83 quadrupole couplings of various elements lay typically 10% from the measured ones, and within 25% four times in five, though small ones can be far off."}, "notes": ["The gradients are for atoms at rest. Vzz is the tensor's principal value of largest size. A coupling is the size of eQVzz/h, for the isotope's tabulated quadrupole moment Q (Stone, IAEA, INDC(NDS)-0833, 2021)."], "structure": {"origin_choice": 2, "cell": {"a": 4.098, "c": 9.123}, "sites": [["Sr", "2c", 0.25, 0.25, 0.3467], ["Zn", "2a", 0.75, 0.25, 0], ["As", "2c", 0.25, 0.25, 0.8317], ["F", "2b", 0.75, 0.25, 0.5]], "relaxed_in": "r²SCAN", "starting_structure": "a calculated one from the Materials Project"}, "values": {"sites": {"Sr": {"Vzz_1e21_V_per_m2": 1.92, "asymmetry": 0.0, "isotope": "87Sr", "quadrupole_coupling_size_MHz": 14.2, "highest_NQR_line_MHz": 2.37}, "Zn": {"Vzz_1e21_V_per_m2": -0.85, "asymmetry": 0.0, "isotope": "67Zn", "quadrupole_coupling_size_MHz": 2.51, "highest_NQR_line_MHz": 0.754}, "As": {"Vzz_1e21_V_per_m2": -0.52, "asymmetry": 0.0, "Vzz_axis": "along c", "isotope": "75As", "quadrupole_coupling_size_MHz": 3.88, "highest_NQR_line_MHz": 1.94}, "F": {"Vzz_1e21_V_per_m2": 0.58, "asymmetry": 0.0}}}, "ground_state": {"method": "r²SCAN", "program": "dft", "energy_above_hull_meV_per_atom": 0, "magnetic_order": "none"}, "notes_on_the_results": {"notes": ["By Löwdin's projections, As's p orbital along the axis of Vzz holds 1.51 electrons, and the two across it 1.48 each on average. These counts move charge from anions to cations, so they compare only between sites with like neighbours, and to about 0.03 electron. So small an imbalance says little about the gradient.", "The remaining notes are on the crystal's structure and ground state.", "At its size, the gap in r²SCAN is typically 20 to 40% too narrow, by our tests, and can be under half the real one."]}, "run_times": {"this_property": ["r²SCAN single point with electric field gradients (8 atoms, 256 k-points): 10 s on 4 vCPUs (Intel Xeon).", "r²SCAN single point (8 atoms, 256 k-points): 12 s on 4 vCPUs (Intel Xeon).", "Together these used 88 vCPU-seconds."]}}